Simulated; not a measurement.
{"series": "Ions by the loss of X from In(hmds)X2, in the gas", "what_changes": "the ligand X", "about": "These values are gathered from the members' own records, and the series may have further members that aren't given here. A pair of members is compared in the methods that have both. The methods disagree on it if two put it in opposite orders, each by more than any stated margin, and it's otherwise too close to tell if one is within that margin. Signs are counted likewise. A percentage is null where the mean size is within the margin. Agreement between methods doesn't show that they're right.", "quantities": [{"quantity": "the threshold at 0 K of dissociative attachment, with the electron on what is lost, in eV", "methods_and_checks": ["A threshold is the least energy that an electron has to bring for the parts at rest, with no barrier or resonance calculated, and a negative one means that the step gives out energy. Single points in PySCF, in a triple-zeta basis with diffuse functions (quadruple zeta for CCSD(T)), on ωB97X-D3(BJ) structures, with a shared spin–orbit shift and, unless the value is vertical, zero-point energy. A member may never have been made. Each ion has the lowest form that any start reached. Other isomers weren't searched for, and may lie lower. Thresholds of attachment aren't checked against measurements."], "members": [{"member": "e⁻ + InH2(hmds) → InH(hmds) + H⁻ (X = H)", "ωB97M-V": 2.23, "PBE0-D3(BJ)": 2.25, "r²SCAN-D4": 2.14, "B2GP-PLYP-D3(BJ)": 2.36}, {"member": "e⁻ + InEt2(hmds) → InEt(hmds) + C2H5⁻ (X = Et)", "ωB97M-V": 2.76, "PBE0-D3(BJ)": 2.74, "r²SCAN-D4": 2.57, "B2GP-PLYP-D3(BJ)": 2.77}, {"member": "e⁻ + InCl2(hmds) → InCl(hmds) + Cl⁻ (X = Cl)", "ωB97M-V": 0.32, "PBE0-D3(BJ)": 0.31, "r²SCAN-D4": 0.24, "B2GP-PLYP-D3(BJ)": 0.33}], "agreement": {"margin": 0.05, "all methods": {"on_each_member's_sign": {"agree": 3, "disagree": 0}, "on_each_pair's_order": {"agree": 3, "disagree": 0}}, "PBE0-D3(BJ) against ωB97M-V": {"on_each_member's_sign": {"agree": 3, "disagree": 0}, "on_each_pair's_order": {"agree": 3, "disagree": 0}, "mean_difference": -0.00333, "mean_absolute_difference_as_percent_of_the_mean_size": 0.9, "mean_absolute_difference_in_changes_between_members_as_percent_of_their_mean_size": 1.6}, "r²SCAN-D4 against ωB97M-V": {"on_each_member's_sign": {"agree": 3, "disagree": 0}, "on_each_pair's_order": {"agree": 3, "disagree": 0}, "mean_difference": -0.12, "mean_absolute_difference_as_percent_of_the_mean_size": 6.8, "mean_absolute_difference_in_changes_between_members_as_percent_of_their_mean_size": 4.5}, "B2GP-PLYP-D3(BJ) against ωB97M-V": {"on_each_member's_sign": {"agree": 3, "disagree": 0}, "on_each_pair's_order": {"agree": 3, "disagree": 0}, "mean_difference": 0.05, "mean_absolute_difference_as_percent_of_the_mean_size": 2.8, "mean_absolute_difference_in_changes_between_members_as_percent_of_their_mean_size": 4.9}}}, {"quantity": "the threshold at 0 K of dissociative ionisation, in eV", "methods_and_checks": ["A threshold is the least energy that an electron has to bring for the parts at rest, with no barrier or resonance calculated, and a negative one means that the step gives out energy. Single points in PySCF, in a triple-zeta basis with diffuse functions (quadruple zeta for CCSD(T)), on ωB97X-D3(BJ) structures, with a shared spin–orbit shift and, unless the value is vertical, zero-point energy. A member may never have been made. Each ion has the lowest form that any start reached. Other isomers weren't searched for, and may lie lower. The check that follows covers only the members that are marked as within it. On 16 measured thresholds of dissociative ionisation (of halomethanes, three hydrides and three carbonyls), ωB97M-V is off by a mean of 0.25 eV (2.1%), which passes the limit of 3% that was set beforehand, as do its trends."], "members": [{"member": "e⁻ + InH2(hmds) → InH(hmds)⁺ + H + 2 e⁻ (X = H)", "ωB97M-V": 8.9, "PBE0-D3(BJ)": 8.71, "r²SCAN-D4": 8.77, "B2GP-PLYP-D3(BJ)": 8.74}, {"member": "e⁻ + InEt2(hmds) → InEt(hmds)⁺ + C2H5 + 2 e⁻ (X = Et)", "ωB97M-V": 8.12, "PBE0-D3(BJ)": 7.91, "r²SCAN-D4": 7.78, "B2GP-PLYP-D3(BJ)": 8.0}, {"member": "e⁻ + InCl2(hmds) → InCl(hmds)⁺ + Cl + 2 e⁻ (X = Cl)", "ωB97M-V": 10.53, "PBE0-D3(BJ)": 10.41, "r²SCAN-D4": 10.47, "B2GP-PLYP-D3(BJ)": 10.45}], "agreement": {"margin": 0.05, "all methods": {"on_each_member's_sign": {"agree": 3, "disagree": 0}, "on_each_pair's_order": {"agree": 3, "disagree": 0}}, "PBE0-D3(BJ) against ωB97M-V": {"on_each_member's_sign": {"agree": 3, "disagree": 0}, "on_each_pair's_order": {"agree": 3, "disagree": 0}, "mean_difference": -0.173, "mean_absolute_difference_as_percent_of_the_mean_size": 1.9, "mean_absolute_difference_in_changes_between_members_as_percent_of_their_mean_size": 3.7}, "r²SCAN-D4 against ωB97M-V": {"on_each_member's_sign": {"agree": 3, "disagree": 0}, "on_each_pair's_order": {"agree": 3, "disagree": 0}, "mean_difference": -0.177, "mean_absolute_difference_as_percent_of_the_mean_size": 1.9, "mean_absolute_difference_in_changes_between_members_as_percent_of_their_mean_size": 11.6}, "B2GP-PLYP-D3(BJ) against ωB97M-V": {"on_each_member's_sign": {"agree": 3, "disagree": 0}, "on_each_pair's_order": {"agree": 3, "disagree": 0}, "mean_difference": -0.12, "mean_absolute_difference_as_percent_of_the_mean_size": 1.3, "mean_absolute_difference_in_changes_between_members_as_percent_of_their_mean_size": 3.3}}}, {"quantity": "the threshold at 0 K of dissociative attachment, with the electron on what remains, in eV", "methods_and_checks": ["A threshold is the least energy that an electron has to bring for the parts at rest, with no barrier or resonance calculated, and a negative one means that the step gives out energy. Single points in PySCF, in a triple-zeta basis with diffuse functions (quadruple zeta for CCSD(T)), on ωB97X-D3(BJ) structures, with a shared spin–orbit shift and, unless the value is vertical, zero-point energy. A member may never have been made. Each ion has the lowest form that any start reached. Other isomers weren't searched for, and may lie lower. Thresholds of attachment aren't checked against measurements."], "members": [{"member": "e⁻ + InH2(hmds) → InH(hmds)⁻ + H (X = H)", "ωB97M-V": 0.98, "PBE0-D3(BJ)": 0.91, "r²SCAN-D4": 0.92, "B2GP-PLYP-D3(BJ)": 0.88}, {"member": "e⁻ + InEt2(hmds) → InEt(hmds)⁻ + C2H5 (X = Et)", "ωB97M-V": 0.61, "PBE0-D3(BJ)": 0.57, "r²SCAN-D4": 0.35, "B2GP-PLYP-D3(BJ)": 0.55}, {"member": "e⁻ + InCl2(hmds) → InCl(hmds)⁻ + Cl (X = Cl)", "ωB97M-V": 0.94, "PBE0-D3(BJ)": 0.97, "r²SCAN-D4": 0.97, "B2GP-PLYP-D3(BJ)": 0.85}], "agreement": {"margin": 0.05, "all methods": {"on_each_member's_sign": {"agree": 3, "disagree": 0}, "on_each_pair's_order": {"agree": 2, "disagree": 0, "too_close_to_tell": 1}}, "PBE0-D3(BJ) against ωB97M-V": {"on_each_member's_sign": {"agree": 3, "disagree": 0}, "on_each_pair's_order": {"agree": 2, "disagree": 0, "too_close_to_tell": 1}, "mean_difference": -0.0267, "mean_absolute_difference_as_percent_of_the_mean_size": 5.5, "mean_absolute_difference_in_changes_between_members_as_percent_of_their_mean_size": 27.0}, "r²SCAN-D4 against ωB97M-V": {"on_each_member's_sign": {"agree": 3, "disagree": 0}, "on_each_pair's_order": {"agree": 2, "disagree": 0, "too_close_to_tell": 1}, "mean_difference": -0.0967, "mean_absolute_difference_as_percent_of_the_mean_size": 13.8, "mean_absolute_difference_in_changes_between_members_as_percent_of_their_mean_size": 78.4}, "B2GP-PLYP-D3(BJ) against ωB97M-V": {"on_each_member's_sign": {"agree": 3, "disagree": 0}, "on_each_pair's_order": {"agree": 2, "disagree": 0, "too_close_to_tell": 1}, "mean_difference": -0.0833, "mean_absolute_difference_as_percent_of_the_mean_size": 9.9, "mean_absolute_difference_in_changes_between_members_as_percent_of_their_mean_size": 10.8}}}]}